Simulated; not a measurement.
{"formula": "SrCu2(BO3)2", "space_group": "I-42m", "property": "altermagnetism and spin splitting", "method": {"name": "r²SCAN+U (U = 3 eV on Cu)", "program": "dft", "known_error": "Its classing of a given order agreed with a second analysis for all 137 antiferromagnets in our tests, and r²SCAN overstated the largest splitting by 40% in the one metal that we set against photoemission (Yang et al., arXiv:2405.12575)."}, "notes": ["These values belong to the calculated collinear order, which may well not be the real one, and another order would have others.", "A mean splitting is over a k-mesh with points where symmetry allows no splitting, which in our tests made it typically 5% too low, and can hide most of a small one.", "The search can miss an order that alternates from cell to cell, which would be no altermagnet. In our tests on 166 altermagnets that such a search had put below all other sorts of order, a missed one cut that lead by over 25% in a quarter of them, and lay below the altermagnet in two.", "The remaining notes are on the crystal's structure and ground state.", "In our tests on ten oxides and oxychlorides of divalent Cu, the gap in r²SCAN with a U missed measured ones by 0.4 eV on average, and was from 1.0 too narrow to 0.4 too wide.", "r²SCAN+U can choose the wrong magnetic order, or give one to a crystal that really has none."], "values": {"is_altermagnet": true, "largest_spin_moment_within_a_sphere_μB": 0.68, "wave_type": "d", "mean_splitting_in_the_top_1_eV_of_filled_states_eV": 0.043, "mean_splitting_in_the_bottom_1_eV_of_empty_states_eV": 0.018, "largest_splitting_in_those_filled_states_eV": 0.178, "is_clearly_below_other_sorts_of_order": false, "best_other_order_less_best_altermagnet_meV_per_magnetic_atom": 0.1}, "structure": {"cell": {"a": 8.988, "c": 6.691}, "sites": [["Sr", "4c", 0, 0.5, 0], ["Cu", "8i", 0.1141, 0.1141, 0.2088], ["B", "8i", 0.2054, 0.2054, 0.7619], ["O", "8i", 0.1004, 0.1004, 0.805], ["O", "16j", 0.1456, 0.3276, 0.2421]], "relaxed_in": "r²SCAN+U (U = 3 eV on Cu)", "starting_structure": "a calculated one from the Materials Project"}, "ground_state": {"method": "r²SCAN+U", "program": "dft", "energy_above_hull_meV_per_atom": 23, "magnetic_order": "antiferromagnetic"}, "notes_on_the_results": {"notes": ["In the calculated order, spins are parallel out to 2.90 Å, and opposed in all of the Cu–Cu pairs at 3.47 Å and in all at 4.40 Å. The real crystal's pattern can be another.", "It is an altermagnet, of d-wave type. No translation or inversion takes one spin's atoms to the other's, but a fourfold rotoinversion does. So the two spins' bands are split, with a sign that changes across two surfaces through Γ. Of the orders that were searched, the best that isn't an altermagnet lies within 0.5 meV per Cu of it, which is too close to rank. That compares the best order of each sort on the structure and k-points of the search's rougher runs, and so leaves out what each gains by relaxing.", "The splittings leave out spin–orbit coupling, and are between each band and the same band of the other spin at its k-point. The largest splitting found in the top 1 eV of the filled states is 0.18 eV, between −0.71 and −0.53 eV from the valence top, at the zone-boundary point k = (0.5, 0.5, 0). Bands are paired in order of energy, which understates a splitting where they cross. Here k is in the reciprocal axes of the conventional cell.", "Its class and wave type belong to the distorted crystal, and can be others in space group I4cm, with which the relaxation began.", "The remaining notes are on the crystal's structure and ground state.", "The crystal's relaxation began in space group I4cm with 22 atoms in the primitive cell, and didn't keep that symmetry."]}}